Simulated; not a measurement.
{"formula": "SrCaCu2Zn2", "space_group": "P-3m1", "property": "optical response and colour of a metal", "method": {"name": "r²SCAN", "program": "our DFT code", "known_error": "In our tests on 21 metals, its reflectance near 633 nm missed the measured one by 4 percentage points in the median, but by 19 to 28 in copper, TiN and AuAl₂, and in an earlier test by 38 in VN."}, "notes": ["The spectrum is that of independent particles, without local fields or spin–orbit coupling. The free electrons' damping isn't calculated, but taken as 0.1 eV. The transitions between bands are smeared by 0.1 eV, and their lifetimes, which would smooth peaks and dips, are left out.", "A reflectance is a flat surface's at normal incidence, and the colour is that of its mirror reflection in daylight. They and ε are means over polarisations. The film is free-standing and has that mean ε, and the sunlight is AM1.5G. The sphere is far smaller than the wavelength, and a value for a range is a mean over photon energy. The dip is the lowest clear local minimum from 390 to 750 nm, and its place is only rough.", "r²SCAN puts the filled d bands of Cu too high, so any transitions from them begin too low, in a true metal by some tenths of an eV.", "The lowest plasmon is taken as the first energy at which ε₁ rises through zero with an ε₂ under 2, or under 5 if that zero is sharp. The strongest peak of energy loss can lie far higher."], "structure": {"cell": {"a": 4.311, "c": 8.196}, "sites": [["Sr", "1a", 0, 0, 0], ["Ca", "1b", 0, 0, 0.5], ["Cu", "2d", "1/3", "2/3", 0.2727], ["Zn", "2d", "1/3", "2/3", 0.7281]], "relaxed_in": "r²SCAN", "starting_structure": "a calculated one from the Alexandria database"}, "values": {"unscreened_plasma_energy_of_free_electrons_eV": 5.72, "least_unscreened_plasma_energy_over_polarisations_eV": 3.78, "polarisation_of_plasmon_and_onset": "across c", "lowest_plasmon_eV": 7.28, "interband_onset_eV": null, "reflectance_percent": {"450 nm": 70, "550 nm": 68, "633 nm": 67, "650 nm": 68}, "permittivity_at_633_nm": {"ε1": -12, "ε2": 8.3}, "dip_in_reflectance": {"wavelength_nm": 520, "reflectance_percent": 67}, "interband_ε2": {"0.5 eV": 62, "0.75 eV": 22, "1 eV": 11, "1.25 eV": 17, "1.5 eV": 21, "2 eV": 7.6, "3 eV": 5.1, "5 eV": 2.8}, "plasmonic_quality_−ε1/ε2_at_633_nm": 1.5, "colour_CIELAB": {"L*": 86, "a*": 0, "b*": 0, "C*": 0}, "sunlight_absorbed_by_an_opaque_piece_percent": 27, "daylight_through_a_10_nm_film_percent": 44, "width_of_hyperbolic_range_eV": 0.0, "absorption_of_a_small_sphere_in_water_um2_per_um3": {"400 to 700 nm": 29, "700 to 1350 nm": 6.4}, "mean_interband_ε2_from_800_to_2500_nm": 23}, "ground_state": {"method": "r²SCAN", "program": "our DFT code", "energy_above_hull_meV_per_atom": 35, "magnetic_order": "none"}, "repeats": [{"of": "a metal's optical spectrum", "report": ["Where the record gives no value, any figure that this repeat has for it isn't a value either.", "Optical spectrum by independent particles, in VASP with r²SCAN, on the structure that r²SCAN relaxed in our DFT code, without local fields or spin–orbit coupling. It takes from our DFT code what the highest bands add to ε₁. The free electrons' damping isn't calculated, but taken as 0.1 eV. VASP smears the transitions by 0.24 eV, against 0.1 in our DFT code, so more of the lowest ones' absorption can show at 0.5 eV.", "The free electrons' plasma energy is 5.83 eV (6.6 across c and 3.9 along c). The plasmon is given for light polarised across c, where the crystal conducts best. With the other transitions, the lowest plasmon lies at 10.81 eV, where that polarisation's ε₁ rises through zero and ε₂, with the free electrons' part, is 0.69.", "The transitions between bands give a mean ε₂ of 67 at 0.5 eV, 13 at 1 eV, 7.8 at 2 eV, 4.9 at 3 eV and 2.9 at 5 eV. Up to 8 eV, it has a peak of 19 at 1.4 eV. For light polarised across c, their ε₂ is already over 1 at 0.3 eV, the lowest energy that is looked at, so no onset is given. A clear window, in which it stays under 1 just above the plasmon, is looked for only where the plasmon lies under 5 eV.", "At 633 nm (1.96 eV) the mean ε is −13 + 8.9i, so that −ε₁/ε₂ is 1.5, and a flat surface reflects 68%, as a mean over polarisations. By axis, ε is −20 + 9.9i across c and −0.74 + 6.7i along c. By axis it reflects 83% across c and 38% along c, a contrast of 45 points.", "It reflects 68% at 450 nm, 67% at 550 nm and 68% at 650 nm. In daylight that is a lightness L* of 86, with a* = 0 (red is positive and green negative) and b* = 1 (yellow is positive and blue negative), for a chroma of 1.", "An opaque piece absorbs 27% of sunlight (AM1.5G), and a free film 10 nm thick, with its ε averaged over directions, would pass 44% of daylight.", "A sphere of it in water, far smaller than the wavelength, has a cross-section for absorption, in μm² for each μm³, of 28 from 400 to 700 nm and 6.0 from 700 to 1350 nm, as means over photon energy. Between 0.5 and 5 eV its most prominent peak is at 4.22 eV, where it is 133 and ε is −2.6 + 2.5i for the polarisation that absorbs most. The sphere's plasmon needs ε₁ near −3.5 and a small ε₂.", "From 800 to 2500 nm the transitions between bands give a mean ε₂ of 24. Within that range their ε₂ is 67 at 0.5 eV, 26 at 0.75 eV, 13 at 1 eV, 18 at 1.25 eV and 18 at 1.5 eV.", "From 5.82 eV to 6.59 eV, ε₁ is negative for one polarisation and positive for another, and that is the widest of several such stretches. But to count as hyperbolic it has to be larger in size than ε₂ in both, and no such range is 0.05 eV wide. Within that stretch it comes nearest at 6.08 eV, where ε is −0.58 + 2.4i across c and 0.68 + 2.9i along c.", "These values are from the mean of the spectra on several k-meshes, whose plasma energies are 5.8, 5.8 and 5.8 eV."]}], "notes_on_the_results": {"notes": ["The free electrons' plasma energy is 5.72 eV (6.5 across c and 3.8 along c). The plasmon is given for light polarised across c, where the crystal conducts best. With the transitions between bands, the lowest plasmon lies at 7.28 eV, where that polarisation's ε₁ rises through zero and ε₂, with the free electrons' part, is 1.9. By axis, the lowest plasmons are: 7.28 eV across c and 4.70 eV (a zero at 1.94 eV is too damped) along c.", "Up to 8 eV, the mean ε₂ of the transitions between bands has local peaks of 22 at 1.4 eV and 3.0 at 5.2 eV. For light polarised across c, the ε₂ of the transitions between bands is already over 1 at 0.3 eV, the lowest energy that is looked at, so no onset is given. A clear window, in which it stays under 1 just above the plasmon, is looked for only where the plasmon lies under 5 eV.", "At 633 nm, by axis, ε is −19 + 9.0i across c and 0.22 + 7.0i along c. Depending on the polarisation, it reflects 83% across c and 36% along c, a contrast of 48 points by the unrounded values.", "Between 0.5 and 5 eV, a small sphere of it in water absorbs with its most prominent peak at 4.22 eV, where its cross-section for each volume is 141 μm² per μm³ and ε is −2.7 + 2.3i for the polarisation that absorbs most. The sphere's plasmon needs ε₁ near −3.5 and a small ε₂.", "From 5.82 eV to 6.58 eV, ε₁ is negative for one polarisation and positive for another, and that is the widest of several such stretches. But to count as hyperbolic it has to be larger in size than ε₂ in both, and no such range is 0.05 eV wide. Within that stretch it comes nearest at 6.23 eV, where ε is −0.60 + 2.4i across c and 0.93 + 3.6i along c."]}, "run_times": {"this_property": ["Our DFT code, r²SCAN single point with independent-particle optics (6 atoms, 576 k-points, 91 bands, k·p interpolation between the k-points): 69 s on 4 vCPUs (AMD EPYC)."]}}